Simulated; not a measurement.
{"series": "S on O in SnO₂", "what_changes": "the dopant's concentration, and with it the shape of its ordered array", "about": "These values are gathered from the members' own records, and the series may have further members that aren't given here. A pair of members is compared in the methods that have both. The methods disagree on it if two put it in opposite orders, each by more than any stated margin, and it's otherwise too close to tell if one is within that margin. Signs are counted likewise. A percentage is null where the mean size is within the margin. Agreement between methods doesn't show that they're right.", "quantities": [{"quantity": "free electrons for each dopant, with holes negative", "methods_and_checks": ["Plane-wave PAW calculations in VASP 6.6.1 (our patched build) of ordered supercells with the undoped lattice, on r²SCAN's structures (with rVV10 in a layered host), with no spin–orbit coupling. Our own script unfolds their bands onto the host's."], "members": [{"member": "1.04% of the O sites (5.7×10²⁰ cm⁻³)", "note": "It lowers its site's symmetry to the point group m. Another site or form lies close, and the other methods might prefer it. In r²SCAN, TASK and LAK other states lie between the host's edges, so the cell's own gap is narrower.", "r²SCAN": 0.0, "TASK": 0.0, "LAK": 0.0}, {"member": "2.08% of the O sites (1.1×10²¹ cm⁻³)", "note": "It lowers its site's symmetry to the point group m. Another site or form lies close, and the other methods might prefer it. In r²SCAN, TASK and LAK a band edge isn't well defined. In HSE06 other states lie between the host's edges, so the cell's own gap is narrower.", "HSE06": 0.0, "r²SCAN": 0.0, "TASK": 0.0, "LAK": 0.0}, {"member": "3.12% of the O sites (1.7×10²¹ cm⁻³)", "note": "It lowers its site's symmetry to the point group m. Another site or form lies close, and the other methods might prefer it. In r²SCAN, TASK and LAK a band edge isn't well defined. In HSE06 other states lie between the host's edges, so the cell's own gap is narrower.", "HSE06": 0.0, "r²SCAN": 0.0, "TASK": 0.0, "LAK": 0.0}], "agreement": {"margin": 0.15, "all methods": {"on_each_member's_sign": {"agree": 0, "disagree": 0, "too_close_to_tell": 3}, "on_each_pair's_order": {"agree": 0, "disagree": 0, "too_close_to_tell": 3}}, "TASK against r²SCAN": {"on_each_member's_sign": {"agree": 0, "disagree": 0, "too_close_to_tell": 3}, "on_each_pair's_order": {"agree": 0, "disagree": 0, "too_close_to_tell": 3}, "mean_difference": 0.0, "mean_absolute_difference_as_percent_of_the_mean_size": null, "mean_absolute_difference_in_changes_between_members_as_percent_of_their_mean_size": null}, "LAK against r²SCAN": {"on_each_member's_sign": {"agree": 0, "disagree": 0, "too_close_to_tell": 3}, "on_each_pair's_order": {"agree": 0, "disagree": 0, "too_close_to_tell": 3}, "mean_difference": 0.0, "mean_absolute_difference_as_percent_of_the_mean_size": null, "mean_absolute_difference_in_changes_between_members_as_percent_of_their_mean_size": null}, "HSE06 against r²SCAN": {"on_each_member's_sign": {"agree": 0, "disagree": 0, "too_close_to_tell": 2}, "on_each_pair's_order": {"agree": 0, "disagree": 0, "too_close_to_tell": 1}, "mean_difference": 0.0, "mean_absolute_difference_as_percent_of_the_mean_size": null, "mean_absolute_difference_in_changes_between_members_as_percent_of_their_mean_size": null}}}, {"quantity": "the gap between the cell's own filled and empty bands, at the undoped lattice, in eV", "methods_and_checks": ["Plane-wave PAW calculations in VASP 6.6.1 (our patched build) of ordered supercells with the undoped lattice, on r²SCAN's structures (with rVV10 in a layered host), with no spin–orbit coupling. Our own script unfolds their bands onto the host's. It's over the k-points that were run, and counts the dopant's own bands. It's negative where they overlap, and isn't given where the carriers are clearly free or a band is partly filled."], "members": [{"member": "1.04% of the O sites (5.7×10²⁰ cm⁻³)", "note": "It lowers its site's symmetry to the point group m. Another site or form lies close, and the other methods might prefer it. In r²SCAN, TASK and LAK other states lie between the host's edges, so the cell's own gap is narrower.", "r²SCAN": 1.484, "TASK": 2.299, "LAK": 1.922}, {"member": "2.08% of the O sites (1.1×10²¹ cm⁻³)", "note": "It lowers its site's symmetry to the point group m. Another site or form lies close, and the other methods might prefer it. In r²SCAN, TASK and LAK a band edge isn't well defined. In HSE06 other states lie between the host's edges, so the cell's own gap is narrower.", "HSE06": 2.343, "r²SCAN": 1.557, "TASK": 2.363, "LAK": 1.995}, {"member": "3.12% of the O sites (1.7×10²¹ cm⁻³)", "note": "It lowers its site's symmetry to the point group m. Another site or form lies close, and the other methods might prefer it. In r²SCAN, TASK and LAK a band edge isn't well defined. In HSE06 other states lie between the host's edges, so the cell's own gap is narrower.", "HSE06": 2.353, "r²SCAN": 1.567, "TASK": 2.364, "LAK": 1.999}], "agreement": {"margin": 0.01, "all methods": {"on_each_member's_sign": {"agree": 3, "disagree": 0}, "on_each_pair's_order": {"agree": 2, "disagree": 0, "too_close_to_tell": 1}}, "TASK against r²SCAN": {"on_each_member's_sign": {"agree": 3, "disagree": 0}, "on_each_pair's_order": {"agree": 2, "disagree": 0, "too_close_to_tell": 1}, "mean_difference": 0.806, "mean_absolute_difference_as_percent_of_the_mean_size": 52.5, "mean_absolute_difference_in_changes_between_members_as_percent_of_their_mean_size": 21.7}, "LAK against r²SCAN": {"on_each_member's_sign": {"agree": 3, "disagree": 0}, "on_each_pair's_order": {"agree": 2, "disagree": 0, "too_close_to_tell": 1}, "mean_difference": 0.436, "mean_absolute_difference_as_percent_of_the_mean_size": 28.4, "mean_absolute_difference_in_changes_between_members_as_percent_of_their_mean_size": 7.2}, "HSE06 against r²SCAN": {"on_each_member's_sign": {"agree": 2, "disagree": 0}, "on_each_pair's_order": {"agree": 0, "disagree": 0, "too_close_to_tell": 1}, "mean_difference": 0.786, "mean_absolute_difference_as_percent_of_the_mean_size": 50.3, "mean_absolute_difference_in_changes_between_members_as_percent_of_their_mean_size": 0.0}}}, {"quantity": "the change in the gap between the host's band edges, at the undoped lattice, in eV", "methods_and_checks": ["Plane-wave PAW calculations in VASP 6.6.1 (our patched build) of ordered supercells with the undoped lattice, on r²SCAN's structures (with rVV10 in a layered host), with no spin–orbit coupling. Our own script unfolds their bands onto the host's. None of these functionals has the carriers' dynamical screening, which narrows a real doped crystal's gap, and only the hybrid has part of their exchange. The gap's narrowing by carriers missed our check: for Si in β-Ga₂O₃ and Zn in GaAs, HSE06 gave only about 12% of that inferred from measurements, and the meta-GGAs about 5%. For 11 isovalent dopants in tetrahedral hosts and In₂O₃, HSE06's change of gap, with the lattice free, always had the measured sign, and a median error of 0.02 eV, or 18% (15 to 34% in the meta-GGAs). It missed our check on the differences between one host's dopants. The array's shape matters. For 147 dopants in two shapes of cell, scaled to one concentration, r²SCAN's change of gap differed by a median of 0.012 eV (28% of it), and for one in ten by over 0.04 eV, or more than its own size. The edges are the host's own, at Γ and at Γ, and each is the mean of any states that the dopant splits, at one k-point of the cell. Its own states, a split-off one or another valley may lie further into the gap."], "members": [{"member": "1.04% of the O sites (5.7×10²⁰ cm⁻³)", "note": "It lowers its site's symmetry to the point group m. Another site or form lies close, and the other methods might prefer it. In r²SCAN, TASK and LAK other states lie between the host's edges, so the cell's own gap is narrower.", "r²SCAN": 0.104, "TASK": 0.099, "LAK": 0.109}, {"member": "2.08% of the O sites (1.1×10²¹ cm⁻³)", "note": "It lowers its site's symmetry to the point group m. Another site or form lies close, and the other methods might prefer it. In r²SCAN, TASK and LAK a band edge isn't well defined. In HSE06 other states lie between the host's edges, so the cell's own gap is narrower.", "HSE06": 0.196}, {"member": "3.12% of the O sites (1.7×10²¹ cm⁻³)", "note": "It lowers its site's symmetry to the point group m. Another site or form lies close, and the other methods might prefer it. In r²SCAN, TASK and LAK a band edge isn't well defined. In HSE06 other states lie between the host's edges, so the cell's own gap is narrower.", "HSE06": 0.311}]}, {"quantity": "the change in the gap once the lattice is free, in eV", "methods_and_checks": ["Plane-wave PAW calculations in VASP 6.6.1 (our patched build) of ordered supercells with the undoped lattice, on r²SCAN's structures (with rVV10 in a layered host), with no spin–orbit coupling. Our own script unfolds their bands onto the host's. None of these functionals has the carriers' dynamical screening, which narrows a real doped crystal's gap, and only the hybrid has part of their exchange. The gap's narrowing by carriers missed our check: for Si in β-Ga₂O₃ and Zn in GaAs, HSE06 gave only about 12% of that inferred from measurements, and the meta-GGAs about 5%. For 11 isovalent dopants in tetrahedral hosts and In₂O₃, HSE06's change of gap, with the lattice free, always had the measured sign, and a median error of 0.02 eV, or 18% (15 to 34% in the meta-GGAs). It missed our check on the differences between one host's dopants. The array's shape matters. For 147 dopants in two shapes of cell, scaled to one concentration, r²SCAN's change of gap differed by a median of 0.012 eV (28% of it), and for one in ten by over 0.04 eV, or more than its own size. The edges are the host's own, at Γ and at Γ, and each is the mean of any states that the dopant splits, at one k-point of the cell. Its own states, a split-off one or another valley may lie further into the gap. To that is added the undoped host's change of gap, in r²SCAN, under the strain that would free the doped cell."], "members": [{"member": "1.04% of the O sites (5.7×10²⁰ cm⁻³)", "note": "It lowers its site's symmetry to the point group m. Another site or form lies close, and the other methods might prefer it. In r²SCAN, TASK and LAK other states lie between the host's edges, so the cell's own gap is narrower.", "r²SCAN": 0.02, "TASK": 0.015, "LAK": 0.026}, {"member": "2.08% of the O sites (1.1×10²¹ cm⁻³)", "note": "It lowers its site's symmetry to the point group m. Another site or form lies close, and the other methods might prefer it. In r²SCAN, TASK and LAK a band edge isn't well defined. In HSE06 other states lie between the host's edges, so the cell's own gap is narrower.", "HSE06": 0.03}, {"member": "3.12% of the O sites (1.7×10²¹ cm⁻³)", "note": "It lowers its site's symmetry to the point group m. Another site or form lies close, and the other methods might prefer it. In r²SCAN, TASK and LAK a band edge isn't well defined. In HSE06 other states lie between the host's edges, so the cell's own gap is narrower.", "HSE06": 0.066}]}, {"quantity": "the lattice's mean linear strain over the dopants' density, in Å³", "methods_and_checks": ["r²SCAN in VASP 6.6.1 (our patched build): the stress of an ordered supercell, relaxed at the undoped lattice, over the host's stiffness. Against measured lattices, for 17 dopants in Si, Ge, diamond, GaAs, GaSb and two oxides, the median error in the strain over the dopants' density was 0.25 Å³, or 9%, with every sign right, which passed our check. In those oxides, Nb's in SrTiO₃ was 1% too large, and Sn's in In₂O₃ 37% too small. It has no layered host."], "members": [{"member": "1.04% of the O sites (5.7×10²⁰ cm⁻³)", "note": "It lowers its site's symmetry to the point group m. Another site or form lies close, and the other methods might prefer it. In r²SCAN, TASK and LAK other states lie between the host's edges, so the cell's own gap is narrower.", "r²SCAN": 4.33}, {"member": "2.08% of the O sites (1.1×10²¹ cm⁻³)", "note": "It lowers its site's symmetry to the point group m. Another site or form lies close, and the other methods might prefer it. In r²SCAN, TASK and LAK a band edge isn't well defined. In HSE06 other states lie between the host's edges, so the cell's own gap is narrower.", "r²SCAN": 4.3}, {"member": "3.12% of the O sites (1.7×10²¹ cm⁻³)", "note": "It lowers its site's symmetry to the point group m. Another site or form lies close, and the other methods might prefer it. In r²SCAN, TASK and LAK a band edge isn't well defined. In HSE06 other states lie between the host's edges, so the cell's own gap is narrower.", "r²SCAN": 4.25}]}]}